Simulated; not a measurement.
{"formula": "NaBi(IO3)4", "space_group": "Cc", "property": "relaxed structure and formation energy", "method": {"name": "r²SCAN+rVV10", "program": "dft", "known_error": "On layered crystals in our tests, it missed measured formation enthalpies by 0.08 eV per atom and volumes by 1.9% on average. Its competing phases and elements may have used any of our builds. Put on one zero, their energies agreed within 0.13 meV per atom in nine of ten, but about one magnetic run in fifty ended in another state."}, "notes": ["A learned potential took the relaxation's first steps, and DFT finished it. No distortion of lower symmetry was looked for, except any that an order of spins or orbitals brings, so the crystal may be unstable against one.", "The values with spin–orbit coupling rest on a further run, with no atom moved. All the others leave it out. In our tests on four compounds of Pb, formation energies lay 0.12 eV per atom below measured enthalpies on average without the coupling, and 0.03 below with it.", "The hull is built from a list of measured and predicted phases of these elements, in the same method. Most of those were relaxed by a learned potential and then loosely by DFT, which in a few left the potential's cell as it was.", "Without spin–orbit coupling, which lowers free atoms of Tl, Pb, Bi and Po, the cohesive energy is too high.", "A label such as Na1 counts that element's sites, in the structure's order.", "The formation energy is relative to bcc Na, rhombohedral Bi, solid I₂ and O₂ molecules.", "Our list of phases has no other structure of this formula, so none was compared.", "Without spin–orbit coupling, a wide gap in r²SCAN+rVV10 of an oxide of Bi is typically within about 10% of the measured edge of absorption.", "With spin–orbit coupling a gap in r²SCAN+rVV10 is usually too narrow, so it needn't be nearer the real one than the gap without."], "caution": "Some of these results are doubtful; see the notes after them.", "structure": {"cell": {"a": 31.298, "b": 5.545, "c": 12.696, "beta": 90.46}, "sites": [["Na", "4a", 0.0004, 0.227, -0.0014], ["Na", "4a", 0.0743, 0.2751, 0.4048], ["Bi", "4a", 0.1642, 0.1915, 0.7955], ["Bi", "4a", 0.4594, 0.281, 0.7961], ["I", "4a", 0.0453, 0.2533, 0.7517], ["I", "4a", 0.101, 0.2, 0.09], ["I", "4a", 0.1829, 0.2972, 0.5019], ["I", "4a", 0.2424, 0.2607, 0.1943], ["I", "4a", 0.2822, 0.1816, 0.9261], ["I", "4a", 0.3427, 0.3049, 0.6608], ["I", "4a", 0.3822, 0.2459, 0.3908], ["I", "4a", 0.4397, 0.1976, 0.087], ["O", "4a", 0.0161, 0.5007, 0.8129], ["O", "4a", 0.0236, 0.0216, 0.8394], ["O", "4a", 0.0627, 0.018, 0.5445], ["O", "4a", 0.0636, 0.4491, 0.0921], ["O", "4a", 0.0934, 0.3307, 0.8295], ["O", "4a", 0.103, 0.1089, 0.2292], ["O", "4a", 0.1459, 0.0985, 0.4289], ["O", "4a", 0.1497, 0.3303, 0.6186], ["O", "4a", 0.1629, 0.4226, 0.948], ["O", "4a", 0.1975, 0.0598, 0.1605], ["O", "4a", 0.2142, 0.4517, 0.2877], ["O", "4a", 0.2331, 0.0524, 0.8702], ["O", "4a", 0.2391, 0.4486, 0.0768], ["O", "4a", 0.2844, 0.004, 0.0454], ["O", "4a", 0.3032, 0.4611, 0.7396], ["O", "4a", 0.3189, 0.0119, 0.844], ["O", "4a", 0.3422, 0.4893, 0.5432], ["O", "4a", 0.3847, 0.0387, 0.502], ["O", "4a", 0.3898, 0.44, 0.724], ["O", "4a", 0.4087, 0.0564, 0.2928], ["O", "4a", 0.4292, 0.4282, 0.427], ["O", "4a", 0.4594, 0.0926, 0.6327], ["O", "4a", 0.4729, 0.1681, 0.9709], ["O", "4a", 0.4764, 0.3954, 0.1609]], "relaxed_in": "r²SCAN+rVV10", "before_relaxation": {"source": "a measured one from the Crystallography Open Database", "space_group": "Cc", "cell": {"a": 31.544, "b": 5.612, "c": 12.729, "beta": 90.73}, "sites": [["Na", "4a", 0, 0.2209, 0], ["Na", "4a", 0.0753, 0.275, 0.4061], ["Bi", "4a", 0.1654, 0.1872, 0.7949], ["Bi", "4a", 0.4582, 0.2769, 0.7933], ["I", "4a", 0.0445, 0.2547, 0.7545], ["I", "4a", 0.1016, 0.2002, 0.0917], ["I", "4a", 0.1829, 0.2981, 0.5002], ["I", "4a", 0.2422, 0.2652, 0.1965], ["I", "4a", 0.2818, 0.1767, 0.9268], ["I", "4a", 0.3429, 0.3126, 0.6573], ["I", "4a", 0.3826, 0.2428, 0.3878], ["I", "4a", 0.4402, 0.2013, 0.0863], ["O", "4a", 0.0155, 0.4938, 0.8166], ["O", "4a", 0.0236, 0.0172, 0.837], ["O", "4a", 0.0641, 0.0153, 0.5478], ["O", "4a", 0.0646, 0.4451, 0.0955], ["O", "4a", 0.0924, 0.323, 0.8294], ["O", "4a", 0.1047, 0.1088, 0.2296], ["O", "4a", 0.1478, 0.0936, 0.4292], ["O", "4a", 0.1512, 0.3218, 0.6182], ["O", "4a", 0.1616, 0.4325, 0.9458], ["O", "4a", 0.1976, 0.0633, 0.1669], ["O", "4a", 0.2162, 0.4589, 0.2895], ["O", "4a", 0.2326, 0.0518, 0.8727], ["O", "4a", 0.2376, 0.443, 0.0774], ["O", "4a", 0.2842, 0.0058, 0.0466], ["O", "4a", 0.3052, 0.4708, 0.7374], ["O", "4a", 0.3177, 0.012, 0.8452], ["O", "4a", 0.3423, 0.4884, 0.5398], ["O", "4a", 0.3854, 0.0485, 0.5003], ["O", "4a", 0.3903, 0.4354, 0.7182], ["O", "4a", 0.4082, 0.0516, 0.2917], ["O", "4a", 0.4282, 0.4271, 0.4203], ["O", "4a", 0.4609, 0.0831, 0.6328], ["O", "4a", 0.472, 0.1795, 0.9699], ["O", "4a", 0.4752, 0.4022, 0.1591]]}}, "values": {"formation_energy_eV_per_atom": -0.706, "energy_above_hull_meV_per_atom": 0, "cohesive_energy_eV_per_atom": 3.13, "band_gap_eV": 3.51, "gap_is_direct": false, "least_direct_gap_eV": 3.58, "density_g_per_cm3": 5.62, "volume_Å3_per_atom": 15.3, "magnetic_order": "none", "formation_energy_with_spin_orbit_eV_per_atom": -0.661, "band_gap_with_spin_orbit_eV": 3.15, "least_direct_gap_with_spin_orbit_eV": 3.16, "dimensions_of_bonding": 2, "is_polar": true, "nearest_neighbours_Å": {"I–O": 1.8, "Na–O": 2.31, "Bi–O": 2.32}, "neighbours": {"Na1": "8 O at 2.36 to 2.87 Å [1 more O at 3.24 Å]", "Na2": "7 O at 2.31 to 2.85 Å [2 more O at 3.28 to 3.30 Å]", "Bi1 and Bi2": "8 O at 2.32 to 2.67 Å", "I1, I2, I4, I5, I6 and I7": "3 O at 1.80 to 1.84 Å [IO₃ trigonal pyramid]", "I3 and I8": "4 O (3 at 1.81 to 1.84 and 1 at 2.41 to 2.44 Å) [IO₃ trigonal pyramid]", "O1": "1 I at 1.83 Å, 1 Bi at 2.37 Å and 2 Na at 2.49 and 2.85 Å", "O2": "1 I at 1.83 Å, 2 Na at 2.43 and 2.44 Å and 1 Bi at 2.47 Å", "O3": "1 I at 1.80 Å and 2 Na at 2.31 and 2.44 Å", "O4": "1 I at 1.81 Å and 2 Na at 2.61 and 2.85 Å", "O5, O6, O7 and O21": "1 I at 1.84 Å, 1 Bi at 2.39 to 2.67 Å and 1 Na at 2.46 to 2.58 Å", "O8, O9, O10, O11, O12, O19 and O20": "1 I at 1.81 to 1.84 Å and 1 Bi at 2.32 to 2.53 Å (I–O–Bi 121 to 142°)", "O13 and O18": "2 I (1 at 1.82 and 1 at 2.41 to 2.44 Å) (133 to 136° apart)", "O14, O15, O16 and O17": "1 I at 1.81 to 1.82 Å", "O22 and O23": "1 I at 1.82 Å, 1 Bi at 2.32 to 2.34 Å and 1 Na at 2.36 to 2.62 Å", "O24": "1 I at 1.84 Å, 1 Bi at 2.54 Å (I–O–Bi 129°) and 1 Na at 2.87 Å"}, "shortest_distances_of_other_pairs_Å": {"Na–Bi": 3.79, "Na–Na": 3.8}, "lowest_mixture_of_other_formulas": [{"formula": "Na3Bi(IO3)6", "space_group": "P-1", "share_of_atoms": 0.518, "formation_energy_eV_per_atom": -0.816, "structure_is_from": "OQMD"}, {"formula": "Bi(IO3)3", "space_group": "P2_1/c", "share_of_atoms": 0.481, "formation_energy_eV_per_atom": -0.589, "structure_is_from": "the Materials Project"}], "energy_above_that_mixture_meV_per_atom": 0}, "measured": ["Measured at 273 K: a = 31.544 Å, b = 5.612 Å, c = 12.729 Å and β = 90.73° (Jia et al., Dalton Transactions, 2019; COD 7700195). The relaxed volume is 2.2% smaller. In the measured cell, the relaxed fractional coordinates put every atom within 0.09 Å of its measured place.", "Measured: volume 15.65 Å³/atom (273 K, diffraction)."], "notes_on_the_results": {"notes": ["Through its 8 O, Na1 shares edges with 2 Na, 3 Bi and 3 I, and corners with 2 I. Through its 7 O, Na2 shares edges with 2 Na, 2 Bi and 1 I, and corners with 1 Bi and 5 I. Through its 8 O, Bi1 shares an edge with 1 Na, and corners with 1 Na and 8 I. Through its 8 O, Bi2 shares edges with 4 Na, and corners with 8 I. Through its 3 to 4 O, each I shares edges with 0 to 2 Na, and corners with 0 to 3 Na, 1 to 3 Bi and 0 to 1 I (I–O–I 133 to 136°).", "The strongest bonds, judged by their lengths, form layers, and the shortest contact between those is I–O at 2.51 Å.", "The relaxed crystal is itself among the listed phases, and the Materials Project or the COD lists a sample in its space group.", "No moments survive from a start with parallel spins.", "The band gap is indirect, from Γ to a point near k = (0.33, 0, −0.5). At their nearest, the two edges' k-points lie 0.26 Å⁻¹ apart. The least direct gap lies at Γ. Here k is in the reciprocal axes of the conventional cell.", "Its band edges weren't searched for again with spin–orbit coupling, so its gap with that may be too wide."]}, "run_times": {"relaxation_and_ground_state": ["The learned potential PET-MAD, first guess at the structure, which DFT may not use (72 atoms): 43 s on 4 vCPUs (AMD EPYC).", "r²SCAN+rVV10 single point, 2 runs (72 atoms, 10 k-points): 68 s and 1.8 min (spin-polarised) on 4 vCPUs.", "r²SCAN+rVV10 relaxation, 2 runs (72 atoms): 6 s (40 k-points, 2 steps) and 10 s (10 k-points, 11 steps) on one H100 GPU.", "r²SCAN+rVV10 single point with band energies, 3 runs (72 atoms, 10 k-points): from 77 s (bands at 20 k-points) to 2.1 min (bands at 33 k-points) on 16 vCPUs (Intel Xeon), summing to 4.9 min.", "r²SCAN+rVV10+SOC single point with band energies (72 atoms, 10 k-points, bands at 12 k-points): 2.1 min on 16 vCPUs (AMD EPYC).", "Together these used 2.1 vCPU-hours and 16 s of an H100."]}}